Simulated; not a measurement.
{"formula": "Bi3SbO7", "space_group": "P-1", "property": "band gap", "method": {"name": "HSE06, without phonons or spin–orbit coupling, but for the values that name the coupling", "program": "dft", "known_error": "In our tests on 56 compounds of Tl, Pb or Bi, HSE06 without spin–orbit coupling missed the measured gap by 0.5 eV on average, and was usually too wide."}, "notes": ["HSE06's band edges were sought on its k-mesh, at points where the ground state's bands lie at or near their edges, and where its own levels pointed to a narrower gap. So a place that symmetry doesn't fix is usually taken from those bands, and is only rough.", "The change that spin–orbit coupling makes to the gap is from HSE06 made self-consistent with it.", "In our tests on 16 gaps under 4 eV, HSE06 with the coupling was 0.2 eV narrower than measured on average, and it can be 1 eV narrower in an ionic crystal.", "Coordinates of k are in the reciprocal axes of the conventional cell."], "structure": {"cell": {"a": 6.643, "b": 7.032, "c": 7.62, "alpha": 73.5, "beta": 89.24, "gamma": 75.84}, "sites": [["Bi", "2i", 0.2611, 0.543, 0.3678], ["Bi", "2i", 0.2647, 0.4962, 0.8777], ["Bi", "2i", 0.4883, 0.009, 0.2557], ["Sb", "1a", 0, 0, 0], ["Sb", "1b", 0, 0, 0.5], ["O", "2i", 0.0942, 0.9279, 0.2687], ["O", "2i", 0.1118, 0.7026, 0.6189], ["O", "2i", 0.1141, 0.7017, 0.0355], ["O", "2i", 0.2738, 0.0576, 0.524], ["O", "2i", 0.2741, 0.0499, 0.9424], ["O", "2i", 0.4703, 0.3775, 0.1839], ["O", "2i", 0.4722, 0.3381, 0.6371]], "relaxed_in": "r²SCAN", "starting_structure": "a measured one from the Crystallography Open Database"}, "values": {"band_gap_eV": 3.53, "gap_type": "indirect", "valence_top_at": "near k = (−0.13, 0.22, 0.28)", "conduction_bottom_at": "near k = (0.28, 0.37, −0.02)", "least_direct_gap_eV": 3.61, "least_direct_gap_at": "near k = (0.25, 0.37, −0.01)", "band_gap_with_spin_orbit_eV": 3.27, "least_direct_gap_with_spin_orbit_eV": 3.35}, "measured": ["Measured: band gap 2.71 eV (powder, UV-vis diffuse reflectance)."], "ground_state": {"method": "r²SCAN", "program": "dft", "energy_above_hull_meV_per_atom": 0, "band_gap_eV": 2.84, "band_gap_with_spin_orbit_eV": 2.59, "magnetic_order": "none"}, "run_times": {"this_property": ["HSE06 single point with band energies, 2 runs (22 atoms): 17 s (12 k-points, bands at 5 k-points) and 42 s (36 k-points, bands at 3 k-points) on 16 vCPUs (AMD EPYC).", "HSE06+SOC single point with band energies (22 atoms, 12 k-points, bands at 5 k-points): 84 s on 32 vCPUs (AMD EPYC).", "Together these used 61 vCPU-minutes."]}}